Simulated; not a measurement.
{"formula": "La5Zn2Sn", "space_group": "I4/mcm", "property": "surface energy and work function", "of": {"face": "(1 0 1)", "termination": "half a plane of La, with La at 0.09 Å and Zn at 1.00 Å beneath it as cut"}, "method": {"name": "r²SCAN on a slab", "program": "dft", "known_error": "In our r²SCAN tests on four faces of Fe and Ni, work functions were 0.25 to 1.0 eV too low, and Fe's mean surface energy matched measurement; other magnets' are untested."}, "notes": ["Those differ slightly, which adds to the error of any difference between the runs, and can by itself fail a check.", "The slab was started in the crystal's magnetic order, and no other was tried at the face.", "The surface stress is rough: in our test on one face of a metal, it went from 0.8 to 1.9 N/m with the mesh and the thickness.", "The cut leaves half of one plane on each side, and a face that ends in a whole plane can have very different values.", "The slab is bare and stoichiometric. A learned potential (PET-OMat) chose its cut and starting positions, from which r²SCAN relaxed it, with its middle held. A reconstruction may have been missed, and no other thickness was tried.", "The values leave out spin–orbit coupling.", "The remaining notes are on the crystal's structure and ground state.", "r²SCAN can give a metal moments that are too large, or that the real one lacks, and can choose the wrong order."], "caution": "Some of these results are doubtful; see the notes after them.", "structure": {"cell": {"a": 8.634, "c": 13.303}, "sites": [["La", "4c", 0, 0, 0], ["La", "16l", 0.1572, 0.6572, 0.3548], ["Zn", "8h", 0.1377, 0.6377, 0], ["Sn", "4a", 0, 0, 0.25]], "relaxed_in": "r²SCAN", "starting_structure": "a measured one from the Crystallography Open Database", "slab": {"atoms": 64, "thickness_A": 14.5, "surface_cell": {"a": 9.03, "b": 15.19, "gamma": 92.9}}}, "values": {"surface_energy_J_per_m2": 0.95, "work_function_eV": 2.54, "tensile_surface_stress_averaged_over_directions_N_per_m": 0.4, "outer_atoms_move_out_from_slab_middle_A": {"La": -0.24}}, "ground_state": {"method": "r²SCAN", "program": "dft", "energy_above_hull_meV_per_atom": 11, "magnetic_order": "ferromagnetic"}, "notes_on_the_results": {"notes": ["The cut breaks 17.5 La–La (3.59 to 3.89 Å), 8.8 La–Zn (3.20 to 3.35 Å) and 7.3 La–Sn (3.33 to 3.54 Å) bonds per nm², for the two new faces together.", "Another cut of this face, which the learned potential puts about as low or lower, wasn't calculated to the end or failed a check.", "The remaining notes are on the crystal's structure and ground state.", "Its cell's c ends 7% shorter than in the measured structure from which it began, which is beyond the usual error."]}, "run_times": {"this_property": ["The learned potential PET-OMat, first guess at the structure, which DFT may not use (16 atoms): 8 s on 4 vCPUs (Intel Xeon).", "The learned potential PET-OMat, screening and relaxations of candidate slabs, 4 runs (at most 96 atoms): from 58 s (1 face) to 3.8 min (13 faces) on 16 vCPUs, summing to 8.7 min.", "r²SCAN relaxation in a fixed cell, 3 runs (spin-polarised, cell with vacuum): from 2.6 min (32 atoms, 25 k-points, 5 steps) to 9.1 min (48 atoms, 15 k-points, 4 steps) on 16 vCPUs, summing to 19 min.", "r²SCAN relaxation in a fixed cell, 2 runs (64 atoms, 15 k-points, spin-polarised, cell with vacuum, 7 steps): 19 to 22 min each on 32 vCPUs (AMD EPYC).", "r²SCAN single point, 3 runs (spin-polarised): from 2.8 min (32 atoms, 49 k-points, cell with vacuum) to 11 min (48 atoms, 35 k-points, cell with vacuum) on 16 vCPUs (AMD EPYC), summing to 19 min.", "r²SCAN single point, 2 runs (spin-polarised): 7.4 min (32 atoms, 252 k-points) and 13 min (64 atoms, 28 k-points, cell with vacuum) on 32 vCPUs (AMD EPYC).", "r²SCAN single point, 2 runs (16 atoms, 560 k-points, spin-polarised): 47 to 56 min each on 16 vCPUs (AMD EPYC).", "r²SCAN relaxation in a fixed cell, 2 runs (64 atoms, spin-polarised, cell with vacuum): 20 min (15 k-points, 6 steps) and 27 min (12 k-points, 7 steps) on 16 vCPUs (AMD EPYC).", "r²SCAN single point, 4 runs (spin-polarised): from 8.8 min (32 atoms, 216 k-points) to 23 min (64 atoms, 24 k-points, cell with vacuum) on 16 vCPUs (AMD EPYC), summing to 60 min.", "Together these used 101 vCPU-hours.", "These runs were for 5 cuts of its faces together."]}}